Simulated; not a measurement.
{"formula": "HfZr2FeCu2Al3", "space_group": "Amm2", "property": "surface energy and work function", "of": {"face": "(1 0 0)", "terminations": ["Cu2Al3, with HfZr2Fe at 2.04 Å beneath it as cut", "HfZr2Fe, with Cu2Al3 at 2.04 Å beneath it as cut"]}, "method": {"name": "r²SCAN on a slab", "program": "dft", "known_error": "In our r²SCAN tests on four faces of Fe and Ni, work functions were 0.25 to 1.0 eV too low, and Fe's mean surface energy matched measurement; other magnets' are untested."}, "notes": ["The slab was started in the crystal's magnetic order, and no other was tried at the face.", "The surface stress is rough: in our test on one face of a metal, it went from 0.8 to 1.9 N/m with the mesh and the thickness.", "The moments are sizes, for each element's outermost atoms, however deep those lie. Each is within a sphere whose radius is about 0.4 of its atom's shortest bond, so a change in that bond at the face changes the value by that alone.", "The cut breaks 16.7 Zr–Al (3.02 to 3.09 Å), 11.1 Zr–Cu (2.83 Å), 8.3 Fe–Al (2.56 to 2.59 Å), 8.3 Hf–Al (3.05 to 3.08 Å) and 5.6 Hf–Cu (2.80 Å) bonds per nm², for the two new faces together.", "The slab's two sides differ, so its energy and stress are their means, and any pair of numbers is in the order of the terminations.", "The slab is bare and stoichiometric. A learned potential (PET-OMat) chose its cut and starting positions, from which r²SCAN relaxed it, with its middle held. A reconstruction may have been missed, and no other thickness was tried.", "The values leave out spin–orbit coupling.", "The remaining notes are on the crystal's structure and ground state.", "r²SCAN puts the magnetic metals Cr, Fe and Co too low in energy beside many of their compounds, so one that has been made can seem unstable, most of all where that element is among its competing phases.", "A non-collinear magnetic order, of which none was calculated, may be lower.", "r²SCAN can give a metal moments that are too large, or that the real one lacks, and can choose the wrong order."], "structure": {"cell": {"a": 4.079, "b": 11.1, "c": 6.485}, "sites": [["Hf", "2a", 0, 0, 0], ["Zr", "4d", 0, 0.2054, 0.3839], ["Fe", "2a", 0, 0, 0.5971], ["Cu", "4e", 0.5, 0.1644, 0.0894], ["Al", "2b", 0.5, 0, 0.3497], ["Al", "4e", 0.5, 0.1216, 0.7113]], "relaxed_in": "r²SCAN", "starting_structure": "a calculated one from the Open Quantum Materials Database", "slab": {"atoms": 54, "thickness_A": 12.2, "surface_cell": {"a": 6.48, "b": 11.1, "gamma": 90.0}}}, "values": {"mean_surface_energy_J_per_m2": 2.08, "work_function_eV": [4.47, 4.13], "mean_tensile_surface_stress_averaged_over_directions_N_per_m": 0.7, "outer_atoms_move_out_from_slab_middle_A": [{"Cu": -0.05, "Al": -0.1}, {"Hf": -0.23, "Zr": -0.17, "Fe": 0.16}], "moment_within_spheres_of_topmost_atoms_μB": [{"Fe": 1.88}, {"Fe": 2.78}], "their_moment_within_spheres_in_the_crystal_μB": [{"Fe": 1.7}, {"Fe": 1.7}]}, "ground_state": {"method": "r²SCAN", "program": "dft", "energy_above_hull_meV_per_atom": 64, "magnetic_order": "antiferromagnetic"}, "run_times": {"this_property": ["The learned potential PET-OMat, first guess at the structure, which DFT may not use (18 atoms): 8 s on 4 vCPUs (AMD EPYC).", "The learned potential PET-OMat, screening and relaxations of candidate slabs, 4 runs (at most 96 atoms): from 28 s (1 face) to 4.5 min (12 faces) on 16 vCPUs, summing to 8.3 min.", "r²SCAN relaxation in a fixed cell, 4 runs (spin-polarised, cell with vacuum): from 2.6 min (36 atoms, 25 k-points, 6 steps) to 18 min (54 atoms, 24 k-points, 6 steps) on 16 vCPUs (Intel Xeon), summing to 30 min.", "r²SCAN single point, 7 runs (spin-polarised): from 4.0 min (18 atoms, 768 k-points) to 7.3 min (18 atoms, 756 k-points) on 16 vCPUs (Intel Xeon), summing to 42 min.", "Together these used 22 vCPU-hours.", "These runs were for 4 cuts of its faces together."]}}